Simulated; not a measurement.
{"formula": "K2ReH9", "space_group": "P-62m", "property": "relaxed structure and ground state", "method": {"name": "r²SCANh", "program": "dft", "in_general": "The crystal is relaxed with density functional theory in a plane-wave PAW code, using r²SCANh, a hybrid of r²SCAN with a tenth of exact exchange, with spin. DFT starts from a learned potential's guess (PET-MAD or PET-OMat) where that lies near the starting structure, and from the starting structure too where the guess goes far. A few collinear magnetic orders are tried wherever a moment survives, and the relaxation keeps the starting symmetry unless such an order lowers it. All this is at 0 K, for perfectly ordered crystals, without zero-point energy, spin–orbit coupling, a Hubbard U or long-range dispersion forces. Here r²SCAN relaxes each crystal first and searches its magnetic orders. r²SCANh then relaxes it again on a coarser k-mesh, and its energy is corrected to the usual mesh by the change that r²SCAN shows between the two. That leaves an error of about 2 meV per atom in an insulator, and up to 20 in a metal. Where both functionals give a crystal no moments and a gap of over 0.15 eV, and r²SCAN shows that the coarser mesh displaces its structure, that is corrected in the same way."}, "structure": {"cell": {"a": 9.504, "c": 5.516}, "sites": [["K", "3f", 0.4079, 0, 0], ["K", "3g", 0.7373, 0, 0.5], ["Re", "1a", 0, 0, 0], ["Re", "2d", "1/3", "2/3", 0.5], ["H", "3f", 0.8244, 0, 0], ["H", "6i", 0.1268, 0, 0.2151], ["H", "6k", 0.1439, 0.5102, 0.5], ["H", "12l", 0.2227, 0.6905, 0.2791]], "relaxed_in": "r²SCANh", "starting_structure": "a measured one from the Crystallography Open Database", "before_relaxation": {"space_group": "P-62m", "cell": {"a": 9.599, "c": 5.549}, "sites": [["K", "3f", 0.4124, 0, 0], ["K", "3g", 0.7373, 0, 0.5], ["Re", "1a", 0, 0, 0], ["Re", "2d", "1/3", "2/3", 0.5], ["H", "3f", 0.825, 0, 0], ["H", "6i", 0.1288, 0, 0.2077], ["H", "6k", 0.1442, 0.5127, 0.5], ["H", "12l", 0.2238, 0.6916, 0.2805]]}}, "values": {"volume_Å3_per_atom": 11.99, "density_g_per_cm3": 3.16, "formation_energy_eV_per_atom": -0.338, "band_gap_eV": 6.38, "least_direct_gap_eV": 6.46, "magnetic_order": "none"}, "measured": ["Measured at an unlisted temperature: a = 9.599 Å and c = 5.549 Å (Bronger et al., Zeitschrift für anorganische und allgemeine Chemie 625, 1143, 1999; COD 1520899). The relaxed volume is 2.5% smaller. In the measured cell, the relaxed fractional coordinates put every atom within 0.05 Å of its measured place."], "notes_on_the_results": {"notes": ["Relaxed K₂ReH₉: space group P-62m, 36 atoms in the primitive cell, 11.99 Å³ per atom, 3.16 g/cm³", "Neighbours: K1 has 14 H at 2.89 to 3.02 Å. K2 has 14 H (8 at 2.67, 2 at 2.88 and 4 at 3.08 Å). Re1 and Re2 have 9 H at 1.67 to 1.70 Å [ReH₉ tricapped trigonal prism]. H1 has 1 Re at 1.67 Å and 2 K at 2.88 Å. H2 and H4 have 1 Re at 1.69 to 1.70 Å and 3 K at 2.67 to 2.99 Å. H3 has 1 Re at 1.67 Å and 4 K (2 at 3.02 and 2 at 3.08 Å). The shortest K–Re distance is 3.55 Å.", "Formation energy: −0.338 eV per atom, from bcc K (space group Im-3m), hcp Re (space group P6_3/mmc) and H₂ molecules.", "Magnetism: no moments.", "r²SCAN had relaxed the crystal to 11.99 Å³ per atom.", "Band gap (r²SCANh): 6.38 eV, indirect, from L to K. The least direct gap is 6.46 eV, at H. On this structure r²SCAN's gap is 5.68 eV, and its least direct gap is 5.77 eV."]}, "run_times": {"this_calculation": ["The learned potential PET-MAD, first guess at the structure, which DFT may not use (36 atoms): 11 s on 4 vCPUs (AMD EPYC).", "r²SCAN single point, 2 runs (36 atoms): 13 s (12 k-points) and 37 s (36 k-points, spin-polarised) on 4 vCPUs (AMD EPYC).", "r²SCAN single point, 2 runs (36 atoms, 112 k-points): 9 to 16 s each on 16 vCPUs.", "r²SCAN relaxation (36 atoms, 36 k-points, 4 steps): 9 s on 16 vCPUs (AMD EPYC).", "r²SCANh relaxation (36 atoms, 12 k-points, 4 steps): 39 s on 16 vCPUs (Intel Xeon).", "r²SCAN single point with band energies, 2 runs (36 atoms, 36 k-points): 15 s (bands at 34 k-points) and 19 s (bands at 47 k-points) on 16 vCPUs (Intel Xeon).", "r²SCANh single point with band energies (36 atoms, 16 k-points, bands at 2 k-points): 25 s on 16 vCPUs (AMD EPYC).", "Together these used 39 vCPU-minutes."]}}